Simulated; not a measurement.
{"formula": "Ac6WO12", "space_group": "R-3", "property": "orbital make-up of the electronic states", "method": {"name": "r²SCAN, with Löwdin's projections of the states", "program": "our DFT code", "known_error": "In our tests on 61 crystals, our DFT code and VASP agreed within 0.05 eV on a centre and 1 point on a share nine times in ten, but another choice of orbitals often changes a share by 10 to 60% of itself, and typically moves a centre by 0.1 eV, or by 0.3 for an early metal's d and 0.7 for a metal's p."}, "notes": ["Our DFT code projects the states on free atoms' orbitals, made orthogonal by Löwdin's method, and our own script averages over energy, so counts and shares are approximate.", "A shell's centre is the mean energy of the middle 80% of its filled states, over all its element's atoms, and its marks are the means around their 10% and 90% points. Its count includes its share of the bonds, so a formally empty shell has one too.", "What a shell has below the lowest energy that is counted, as in the 2s bands of N, O and F, is left out, so its count can be short.", "Energies are from the valence-band top, and states are counted down to −12 eV. A shell may have gaps between its marks, so its centre is a mean and needn't be a level. Weight in a distant band can pull a mark far out, and the centre too.", "The shares of the highest filled and the lowest empty state are means over any states that are degenerate with them. Those within 0.3 eV can differ, since a flatter band nearby can outweigh that state.", "The rest of the states lies in shells that aren't named, such as most elements' outer s, or in no orbital, as between the atoms. Most metals' empty p shells aren't projected on, so their neighbours' counts and shares take in part of that weight.", "The d shell of Ac is wide enough to take in part of the neighbours' states, so its weight in the filled states can be too high.", "The f shell of Ac is empty in the free atom, so its count is mixed in from other states, and its weight in the filled states depends much on the projection.", "r²SCAN puts the empty f levels of Ac too low, so their share of the lowest empty states can be too high.", "These states are calculated without spin–orbit coupling, which would split W 5d.", "The remaining notes are on the crystal's structure and ground state.", "In a wide-gap oxide of Ti, V, Nb, Ta, Mo or W, the gap in r²SCAN is typically 0 to 15% below the measured edge of absorption, by our tests.", "With spin–orbit coupling a gap in r²SCAN is usually too narrow, so it needn't be nearer the real one than the gap without."], "values": {"filled_shells": {"Ac 6d": {"electrons_per_atom": 1.1, "centre_eV": -1.8, "lower_mark_eV": -3.6, "upper_mark_eV": -0.6}, "Ac 5f": {"electrons_per_atom": 0.4, "centre_eV": -1.21, "lower_mark_eV": -4.7, "upper_mark_eV": -0.2}, "W 5d": {"electrons_per_atom": 3.0, "centre_eV": -3.91, "lower_mark_eV": -4.3, "upper_mark_eV": -3.2}, "O 2p": {"electrons_per_atom": 4.8, "centre_eV": -1.48, "lower_mark_eV": -3.6, "upper_mark_eV": -0.3}}, "shares_within_0.3_eV_of_the_valence_band_top_percent": {"O 2p": 84, "Ac 5f": 6, "Ac 6d": 3, "the rest": 7}, "shares_within_0.3_eV_of_the_conduction_band_bottom_percent": {"W 5d": 61, "O 2p": 23, "Ac 6d": 9, "Ac 5f": 3, "the rest": 5}, "shares_of_the_highest_filled_state_percent": {"O 2p": 85, "Ac 5f": 7, "Ac 6d": 2, "the rest": 7}, "shares_of_the_lowest_empty_state_percent": {"W 5d": 59, "O 2p": 22, "Ac 6d": 9, "Ac 5f": 3, "the rest": 5}}, "structure": {"cell": {"a": 10.644, "c": 10.241}, "sites": [["Ac", "18f", 0.0494, 0.2557, 0.651], ["W", "3a", 0, 0, 0], ["O", "18f", 0.0391, 0.1699, 0.8961], ["O", "18f", 0.0401, 0.2287, 0.4061]], "relaxed_in": "r²SCAN", "starting_structure": "a calculated one from the Alexandria database"}, "ground_state": {"method": "r²SCAN", "program": "our DFT code", "energy_above_hull_meV_per_atom": 11, "magnetic_order": "none"}, "run_times": {"this_property": ["Our DFT code, r²SCAN single point with density of states (19 atoms, 4×4×4 k-mesh, 8×8×8 k-mesh for the density of states): 48 s on 16 vCPUs (Intel Xeon)."]}}